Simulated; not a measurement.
{"formula": "Ca4PI5", "space_group": "C2/m", "property": "spin–orbit splittings at the band edges", "method": {"name": "r²SCAN with spin–orbit coupling", "program": "dft", "known_error": "In our tests on 11 semiconductors with no atom heavier than tellurium, r²SCAN's split-off energies were typically 5% under the measured ones (in Carrier and Wei, arXiv:cond-mat/0403409), while its gaps are usually too narrow, and its spin splittings have had only one test against measurement (Sakano et al., arXiv:1205.3005)."}, "notes": ["The bands, and so the gap, were made self-consistent with spin–orbit coupling, with no atom moved.", "The crystal has an inversion, which with time reversal keeps every level twofold, so no band's spins are split.", "Coordinates of k are in the reciprocal axes of the conventional cell.", "The remaining notes are on the crystal's structure and ground state.", "The gap of a halide in r²SCAN+rVV10 is typically 25 to 35% too narrow, by our tests."], "structure": {"cell": {"a": 19.142, "b": 4.345, "c": 8.679, "beta": 103.62}, "sites": [["Ca", "4i", 0.1528, 0, 0.0838], ["Ca", "4i", 0.4982, 0, 0.7778], ["P", "2a", 0, 0, 0], ["I", "2c", 0, 0, 0.5], ["I", "4i", 0.3301, 0, 0.1692], ["I", "4i", 0.331, 0, 0.6575]], "relaxed_in": "r²SCAN+rVV10", "starting_structure": "a calculated one from the Alexandria database"}, "values": {"r²SCAN_gap_without_the_coupling_eV": 2.42, "r²SCAN_gap_with_the_coupling_eV": 2.39, "valence_top_at": "Γ", "conduction_bottom_at": "zone-boundary point k = (0.5, 0.5, 0)", "valence_spin_splitting_meV": 0, "valence_spin_splitting_coefficient_α_eV_Å": 0, "conduction_spin_splitting_meV": 0, "conduction_spin_splitting_coefficient_α_eV_Å": 0}, "ground_state": {"method": "r²SCAN+rVV10", "program": "dft", "energy_above_hull_meV_per_atom": 9, "magnetic_order": "none"}, "notes_on_the_results": {"notes": ["Without the coupling, neither edge is a threefold level that lies clear of the other bands, so no split-off energy is given."]}, "run_times": {"this_property": ["r²SCAN single point, 2 runs (10 atoms): 8 s (36 k-points) and 30 s (135 k-points) on 4 vCPUs.", "r²SCAN single point with band energies (10 atoms, 36 k-points, bands at 65 k-points): 12 s on 16 vCPUs (Intel Xeon).", "r²SCAN single point with band energies (10 atoms, 36 k-points, bands at 32 k-points): 17 s on 4 vCPUs (Intel Xeon).", "r²SCAN+SOC single point with band energies (10 atoms, 36 k-points, with a search for the band edges over many further k-points): 17 s on 16 vCPUs (AMD EPYC).", "Together these used 11 vCPU-minutes."]}}